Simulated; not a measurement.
{"formula": "La3Ag4Si2", "space_group": "C2/m", "property": "relaxed structure and formation energy", "method": {"name": "r²SCAN", "program": "dft", "known_error": "On alloys and other crystals with few anions or none in our tests, it missed measured formation enthalpies by 0.05 eV per atom and volumes by 1.5% on average. Its competing phases and elements may have used any of our builds. Put on one zero, their energies agreed within 0.13 meV per atom in nine of ten, but about one magnetic run in fifty ended in another state."}, "notes": ["A learned potential took the relaxation's first steps, and DFT finished it. No distortion of lower symmetry was looked for, except any that an order of spins or orbitals brings, so the crystal may be unstable against one.", "The hull is built from a list of measured and predicted phases of these elements, in the same method. Most of those were relaxed by a learned potential and then loosely by DFT, which in a few left the potential's cell as it was.", "In our tests the cohesive energies of 22 transition metals missed by 0.4 eV per atom on average, and a compound carries its elements' errors in proportion.", "The states at the Fermi level are averaged over about 0.1 eV.", "A label such as La1 counts that element's sites, in the structure's order.", "The formation energy is relative to double hcp La, fcc Ag and diamond Si.", "Our list of phases has no other structure of this formula, so none was compared."], "values": {"formation_energy_eV_per_atom": -0.486, "energy_above_hull_meV_per_atom": 29, "cohesive_energy_eV_per_atom": 4.11, "band_gap_eV": 0.0, "states_at_fermi_level_per_eV_per_atom": 0.29, "unenhanced_sommerfeld_coefficient_mJ_per_K2_per_mol_of_atoms": 0.69, "density_g_per_cm3": 6.91, "volume_Å3_per_atom": 24.15, "magnetic_order": "none", "dimensions_of_bonding": 3, "is_polar": false, "nearest_neighbours_Å": {"Ag–Si": 2.58, "La–Ag": 3.23, "La–Si": 3.27}, "neighbours": {"La1": "8 Ag (4 at 3.23, 2 at 3.28 and 2 at 3.46 Å), 4 Si at 3.29 Å and 2 La at 4.00 Å", "La2": "4 Si (1 at 3.27, 2 at 3.32 and 1 at 3.34 Å), 8 Ag at 3.28 to 3.49 Å and 2 La at 3.95 and 4.00 Å", "Ag1": "2 Si at 2.58 Å, 1 Ag at 2.79 Å and 6 La (2 at 3.28, 2 at 3.30 and 2 at 3.32 Å)", "Ag2": "1 Si at 2.61 Å, 2 Ag at 2.75 Å and 6 La at 3.23 to 3.49 Å", "Si": "3 Ag (2 at 2.58 and 1 at 2.61 Å) and 6 La at 3.27 to 3.34 Å"}, "lowest_mixture_of_other_formulas": [{"formula": "LaAgSi", "space_group": "P6_3/mmc", "share_of_atoms": 0.667, "formation_energy_eV_per_atom": -0.622, "structure_is_by_analogy": true}, {"formula": "LaAg2", "space_group": "Imma", "share_of_atoms": 0.333, "formation_energy_eV_per_atom": -0.3, "structure_is_from": "the Materials Project"}], "energy_above_that_mixture_meV_per_atom": 29}, "structure": {"cell": {"a": 11.333, "b": 4.515, "c": 8.986, "beta": 109}, "sites": [["La", "2a", 0, 0, 0], ["La", "4i", 0.332, 0, 0.3411], ["Ag", "4i", 0.0546, 0, 0.3818], ["Ag", "4i", 0.2853, 0, 0.9375], ["Si", "4i", 0.3937, 0, 0.7226]], "relaxed_in": "r²SCAN", "before_relaxation": {"source": "a calculated one from the Alexandria database", "space_group": "C2/m", "cell": {"a": 11.344, "b": 4.553, "c": 8.991, "beta": 109.78}, "sites": [["La", "2a", 0, 0, 0], ["La", "4i", 0.331, 0, 0.3411], ["Ag", "4i", 0.0548, 0, 0.3815], ["Ag", "4i", 0.2867, 0, 0.9382], ["Si", "4i", 0.3936, 0, 0.7219]]}}, "notes_on_the_results": {"notes": ["No lower state came from starting with parallel spins."]}, "run_times": {"relaxation_and_ground_state": ["The learned potential PET-MAD, first guess at the structure, which DFT may not use (9 atoms): 12 s on 4 vCPUs (AMD EPYC).", "r²SCAN single point, 2 runs (9 atoms): 12 s (50 k-points, spin-polarised) and 15 s (180 k-points, light settings) on 4 vCPUs (AMD EPYC).", "r²SCAN single point, 3 runs (9 atoms): from 6 s (180 k-points, spin-polarised, light settings) to 11 s (480 k-points) on 16 vCPUs (AMD EPYC), summing to 26 s.", "r²SCAN relaxation (9 atoms, 200 k-points, 5 steps): 12 s on 16 vCPUs (AMD EPYC).", "r²SCAN single point with band energies (9 atoms, 240 k-points, bands at 282 k-points): 17 s on 16 vCPUs (AMD EPYC).", "Together these used 17 vCPU-minutes."]}}